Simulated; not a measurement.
{"formula": "CaFe5O7", "space_group": "Cmcm", "property": "band gap", "method": {"name": "HSE06, without phonons or spin–orbit coupling", "program": "dft", "known_error": "In our tests on 44 magnetic insulators of 3d metals, HSE06 missed the measured gap, mostly an edge of absorption, by 0.7 eV on average, and was usually too wide."}, "notes": ["Those differ slightly, which adds to the error of any difference between the runs, and can by itself fail a check.", "Whether the gap is direct is judged in the zone of the magnetic cell, which is twice as large as the crystal's primitive cell and folds its bands.", "The remaining notes are on the crystal's structure and ground state.", "r²SCAN+U can choose the wrong magnetic order, or give one to a crystal that really has none."], "caution": "The crystal's structure or ground state is in some doubt; see the notes after the results.", "values": {"band_gap_eV": 1.67, "gap_type": "indirect", "least_direct_gap_eV": 1.72, "sizes_of_the_largest_moments_within_atomic_spheres_μB": {"Fe": 3.87, "O": 0.16}}, "structure": {"cell": {"a": 3.066, "b": 9.988, "c": 18.232}, "sites": [["Ca", "4c", 0, 0.2266, 0.25], ["Fe", "4a", 0, 0, 0], ["Fe", "8f", 0, 0.2677, 0.5756], ["Fe", "8f", 0, 0.4743, 0.1561], ["O", "4c", 0, 0.5584, 0.25], ["O", "8f", 0, 0.0977, 0.0983], ["O", "8f", 0, 0.1723, 0.6654], ["O", "8f", 0, 0.3519, 0.0319]], "relaxed_in": "r²SCAN+U (U = 2.5 eV on Fe)", "starting_structure": "a calculated one from the Materials Project"}, "ground_state": {"method": "r²SCAN+U", "program": "dft", "energy_above_hull_meV_per_atom": 25, "band_gap_eV": 1.19, "magnetic_order": "antiferromagnetic"}, "notes_on_the_results": {"notes": ["The remaining notes are on the crystal's structure and ground state.", "Another structure of this formula, one from the Materials Project in space group P2_1/m, lies 17 meV per atom below the crystal.", "The lowest calculated mixture of competing phases rests on the fitted energy of Fe, with which that metal's compounds are usually off by 0.1 eV for each of its atoms, and seldom by over 0.3. Alloys and other metal-rich compounds of Fe are left out in r²SCAN+U, and one of them might lower the mixture.", "In its magnetic order, a distortion shifts atoms by up to 0.01 Å, which is averaged out in the structure that is given."]}, "run_times": {"this_property": ["HSE06 single point with band energies (52 atoms, 12 k-points, bands at 2 k-points, spin-polarised): 94 s on 32 vCPUs (AMD EPYC).", "PBEsol+U single point, 2 runs (52 atoms, 9 k-points, spin-polarised): 23 to 34 s each on 4 vCPUs (AMD EPYC).", "PBEsol+U search for the lowest filling of the orbitals (52 atoms, 9 k-points, spin-polarised, light settings): 84 s on 16 vCPUs (AMD EPYC).", "HSE06 single point with band energies (52 atoms, 12 k-points, bands at 2 k-points, spin-polarised): 13 min on 32 vCPUs (AMD EPYC).", "Together these used 8.3 vCPU-hours."]}}